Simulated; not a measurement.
{"formula": "ZrF4", "space_group": "P4_2/m", "property": "dielectric response", "method": {"name": "r²SCAN perturbation theory, at 0 K", "program": "dft", "known_error": "In our tests against measurements, in r²SCAN, electronic permittivities under 5, in transition metals' compounds, were typically 10% off (4 crystals), and static ones under 20 were 4% off (85, mostly measured at room temperature)."}, "notes": ["The indices and the reflectance, at normal incidence, hold well below the gap and above the vibrations, and the polarisability is by Clausius and Mossotti's relation. A single permittivity is a mean over directions, and the single index and the reflectance follow from the mean electronic permittivity. The principal indices are listed lowest first, and the birefringence is their spread.", "Tensors have x along a and y in the plane of a and b, and a Born tensor is that of the atom at its site's listed position, with a row for each direction of the field. An element's sites are numbered in the structure's order.", "The listed frequencies are harmonic, at Γ and transverse, with each degenerate set given once. Stability away from Γ wasn't calculated.", "The remaining notes are on the crystal's structure and ground state.", "The gap of a halide in r²SCAN is typically 25 to 35% too narrow, by our tests."], "values": {"static_permittivity": 11.0, "electronic_permittivity": 2.71, "ionic_permittivity": 8.27, "refractive_index": 1.65, "principal_refractive_indices": [1.644, 1.647, 1.647], "birefringence": 0.003, "reflectance_below_the_gap": 0.06, "electronic_polarisability_Å3_per_formula_unit": 5.25, "static_permittivity_tensor": [[11.1, 0, 0], [0, 11.1, 0], [0, 0, 10.7]], "electronic_permittivity_tensor": [[2.71, 0, 0], [0, 2.71, 0], [0, 0, 2.7]], "born_charges_e": [{"site": "Zr", "mean": 5.25, "tensor": [[5.36, -0.23, 0.03], [-0.23, 5.16, 0.13], [0.08, -0.02, 5.24]]}, {"site": "F1", "mean": -1.32, "tensor": [[-1.62, 0.96, 0], [0.87, -1.63, 0], [0, 0, -0.69]]}, {"site": "F2", "mean": -1.19, "tensor": [[-0.62, 0.05, 0], [0.04, -0.92, 0], [0, 0, -2.04]]}, {"site": "F3", "mean": -1.19, "tensor": [[-0.65, 0.09, 0], [0.08, -0.9, 0], [0, 0, -2.02]]}, {"site": "F4", "mean": -1.44, "tensor": [[-0.69, -0.02, 0], [-0.04, -0.64, 0], [0, 0, -2.99]]}, {"site": "F5", "mean": -1.34, "tensor": [[-2.5, -0.53, -0.15], [-0.55, -0.81, -0.05], [-0.21, -0.04, -0.7]]}, {"site": "F6", "mean": -1.35, "tensor": [[-0.8, -0.53, -0.05], [-0.44, -2.58, -0.14], [-0.07, -0.16, -0.67]]}], "infrared_active_frequencies_cm-1": [113, 124, 141, 144, 166, 184, 209, 214, 231, 240, 250, 262, 265, 265, 320, 324, 333, 371, 381, 400, 406, 427, 436, 454, 468, 501, 591, 631], "permittivity_that_each_adds": [0.11, 0.09, 0.64, 0.05, 0.18, 0.8, 0.57, 0.42, 0.42, 0.03, 1.26, 0.45, 1.29, 0.04, 0.06, 0.0, 0.02, 0.23, 0.02, 0.17, 0.06, 0.31, 0.45, 0.03, 0.51, 0.04, 0.02, 0.0], "other_optical_frequencies_cm-1": [74, 85, 92, 94, 114, 117, 122, 130, 157, 164, 178, 178, 179, 185, 192, 197, 208, 215, 221, 221, 238, 238, 247, 254, 257, 258, 265, 266, 277, 281, 297, 308, 337, 338, 339, 350, 353, 359, 369, 369, 382, 385, 386, 399, 402, 407, 418, 420, 424, 435, 439, 456, 459, 471, 501, 511, 555, 616, 616], "highest_polar_longitudinal_frequency_cm-1": 644}, "measured": ["Measured on ZrF4 (phase not stated): refractive index 1.59 (monoclinic).", "Measured on ZrF4 (monoclinic, C2/c): refractive index 1.59 (at 589 nm).", "Measured on ZrF4 (monoclinic, C2/c): refractive index 1.59 (at 589 nm, single value)."], "structure": {"cell": {"a": 7.917, "c": 7.73}, "sites": [["Zr", "8k", 0.1804, 0.3173, 0.2301], ["F", "4i", 0, 0.5, 0.2982], ["F", "4j", 0.1646, 0.4617, 0], ["F", "4j", 0.2082, 0.1715, 0], ["F", "4j", 0.3188, 0.8046, 0], ["F", "8k", 0.0597, 0.7886, 0.1928], ["F", "8k", 0.2968, 0.5638, 0.2871]], "relaxed_in": "r²SCAN", "starting_structure": "a measured one from the Crystallography Open Database"}, "ground_state": {"method": "r²SCAN", "program": "dft", "energy_above_hull_meV_per_atom": 0, "magnetic_order": "none"}, "notes_on_the_results": {"notes": ["Of the 8.27 that the ions add to the mean permittivity, 1.29 comes from the vibration at 265 cm⁻¹ (kinetic energy 75% F and 25% Zr), 1.26 from that at 250 cm⁻¹ (72% F and 28% Zr) and 0.80 from that at 184 cm⁻¹ (83% F and 17% Zr). The lowest vibration that adds 0.1 or more is at 113 cm⁻¹ (96% F), and adds 0.11. The polar vibrations' mean frequency, weighted by what each adds and taken over inverse squares, is 223 cm⁻¹.", "The lowest optical vibration's kinetic energy is 63% Zr and 37% F, and the highest one's 98% F.", "The structure's symmetry forbids piezoelectricity."]}, "run_times": {"this_property": ["r²SCAN DFPT Γ-point phonons, permittivity and Born charges with their ground state (40 atoms, 3×3×3 k-mesh, further k-points of its own for the field's response): 1.8 min on 16 vCPUs (AMD EPYC)."]}}